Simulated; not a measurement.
{"formula": "Ba2Pt4Ga3Bi", "space_group": "P-4m2", "property": "orbital make-up of the electronic states", "method": {"name": "r²SCAN, with Löwdin's projections of the states", "program": "our DFT code", "known_error": "In our tests on 61 crystals, our DFT code and VASP agreed within 0.05 eV on a centre and 1 point on a share nine times in ten, but another choice of orbitals often changes a share by 10 to 60% of itself, and typically moves a centre by 0.1 eV, or by 0.3 for an early metal's d and 0.7 for a metal's p."}, "notes": ["Our DFT code projects the states on free atoms' orbitals, made orthogonal by Löwdin's method, and our own script averages over energy, so counts and shares are approximate.", "A shell's centre is the mean energy of the middle 80% of its filled states, over all its element's atoms, and its marks are the means around their 10% and 90% points. Its count includes its share of the bonds, so a formally empty shell has one too.", "Energies are from the Fermi level, and states are counted down to −12 eV, or −17 for Ba 5p, Ga 4s, Ga 4p, Bi 6s and Bi 6p. A shell may have gaps between its marks, so its centre is a mean and needn't be a level. Weight in a distant band can pull a mark far out, and the centre too.", "Densities of states are of both spins, and are converged to about 5%, except beside narrow peaks and in dips. Those at the Fermi level are averaged over about 0.1 eV, so beside a steep edge they take in its tail.", "The rest of the states lies in shells that aren't named, such as most elements' outer s, or in no orbital, as between the atoms. Most metals' empty p shells aren't projected on, so their neighbours' counts and shares take in part of that weight.", "The empty d shell of Ba is projected on for the shares, and not for the counts.", "The d shell of Ba is wide enough to take in part of the neighbours' states, so its weight at the Fermi level can be too high.", "These states are calculated without spin–orbit coupling, which would split Ba 5p, Bi 6p and Pt 5d."], "values": {"filled_shells": {"Ba 5p": {"electrons_per_atom": 5.9, "centre_eV": -13.29, "lower_mark_eV": -13.5, "upper_mark_eV": -11.9}, "Pt 5d": {"electrons_per_atom": 9.1, "centre_eV": -3.15, "lower_mark_eV": -4.6, "upper_mark_eV": -1.8}, "Ga 4s": {"electrons_per_atom": 1.4, "centre_eV": -6.36, "lower_mark_eV": -8.1, "upper_mark_eV": -1.3}, "Ga 4p": {"electrons_per_atom": 2.2, "centre_eV": -3.16, "lower_mark_eV": -7.7, "upper_mark_eV": -0.5}, "Bi 6s": {"electrons_per_atom": 1.7, "centre_eV": -11.2, "lower_mark_eV": -13.0, "upper_mark_eV": -4.2}, "Bi 6p": {"electrons_per_atom": 3.4, "centre_eV": -3.5, "lower_mark_eV": -6.8, "upper_mark_eV": -0.5}}, "states_at_the_fermi_level_per_eV_per_atom": 0.4, "mean_states_per_eV_per_atom_in_ranges_from_the_fermi_level": {"−1.5 to 0 eV": 0.45, "−0.3 to 0 eV": 0.47, "0 to 0.3 eV": 0.37, "0 to 1.5 eV": 0.44}, "shares_at_the_fermi_level_percent": {"Ga 4p": 29, "Pt 5d": 25, "Ba 5d": 17, "Bi 6p": 11, "Ga 4s": 6, "Bi 6s": 1, "the rest": 10}, "states_at_the_fermi_level_per_eV_per_atom_of_its_element": {"Ba 5d": 0.34, "Pt 5d": 0.25, "Ga 4s": 0.085, "Ga 4p": 0.39, "Bi 6s": 0.028, "Bi 6p": 0.46}}, "structure": {"cell": {"a": 4.623, "c": 10.416}, "sites": [["Ba", "2g", 0, 0.5, 0.2383], ["Pt", "1a", 0, 0, 0], ["Pt", "1b", 0.5, 0.5, 0], ["Pt", "2g", 0, 0.5, 0.6426], ["Ga", "1c", 0.5, 0.5, 0.5], ["Ga", "2g", 0, 0.5, 0.8879], ["Bi", "1d", 0, 0, 0.5]], "relaxed_in": "r²SCAN", "starting_structure": "a calculated one from the Alexandria database"}, "ground_state": {"method": "r²SCAN", "program": "our DFT code", "energy_above_hull_meV_per_atom": 89, "magnetic_order": "none"}, "notes_on_the_results": {"notes": ["Within 1.5 eV of the Fermi level the density of states, per eV and atom and averaged over about 0.1 eV, is highest (0.56) at −0.30 eV. Within 1.5 eV of the Fermi level it is lowest (0.28) at −1.25 eV."]}, "run_times": {"this_property": ["Our DFT code, r²SCAN single point with density of states, 2 runs (10 atoms, 256 k-points, 1,372-point k-mesh for the density of states): 36 to 40 s each on 16 vCPUs (AMD EPYC).", "Of these, the runs added for the analysis of the shells (methods run: r²SCAN) used 9.6 vCPU-minutes.", "Of these, the runs added for the analysis of the Fermi level (methods run: r²SCAN) used 11 vCPU-minutes.", "A calculation may also rest on runs that weren't added for it."]}}